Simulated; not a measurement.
{"formula": "K2CeTe3O12", "space_group": "R-3m", "property": "orbital make-up of the electronic states", "method": {"name": "r²SCAN, with Löwdin's projections of the states", "program": "our DFT code", "known_error": "In our tests on 61 crystals, our DFT code and VASP agreed within 0.05 eV on a centre and 1 point on a share nine times in ten, but another choice of orbitals often changes a share by 10 to 60% of itself, and typically moves a centre by 0.1 eV, or by 0.3 for an early metal's d and 0.7 for a metal's p."}, "notes": ["Our DFT code projects the states on free atoms' orbitals, made orthogonal by Löwdin's method, and our own script averages over energy, so counts and shares are approximate.", "A shell's centre is the mean energy of the middle 80% of its filled states, over all its element's atoms, and its marks are the means around their 10% and 90% points. Its count includes its share of the bonds, so a formally empty shell has one too.", "What a shell has below the lowest energy that is counted, as in the 2s bands of N, O and F, is left out, so its count can be short.", "Energies are from the valence-band top, and states are counted down to −12 eV, or −17 for K 3p and Te 5s. A shell may have gaps between its marks, so its centre is a mean and needn't be a level. Weight in a distant band can pull a mark far out, and the centre too.", "The shares of the highest filled and the lowest empty state are means over any states that are degenerate with them. Those within 0.3 eV can differ, since a flatter band nearby can outweigh that state.", "The rest of the states lies in shells that aren't named, such as most elements' outer s, or in no orbital, as between the atoms. Most metals' empty p shells aren't projected on, so their neighbours' counts and shares take in part of that weight.", "The d shell of Ce is wide enough to take in part of the neighbours' states, so its weight in the filled states can be too high.", "These states are calculated without spin–orbit coupling, which would split Ce 4f and Te 5p.", "The remaining notes are on the crystal's structure and ground state.", "The gap in r²SCAN is typically 20 to 30% too narrow, by our tests."], "caution": "The crystal's structure or ground state is in some doubt; see the notes after the results.", "values": {"filled_shells": {"K 3p": {"electrons_per_atom": 6.0, "centre_eV": -12.02, "lower_mark_eV": -12.1, "upper_mark_eV": -12.0}, "Ce 5d": {"electrons_per_atom": 1.4, "centre_eV": -2.8, "lower_mark_eV": -5.9, "upper_mark_eV": -0.9}, "Ce 4f": {"electrons_per_atom": 0.9, "centre_eV": -1.18, "lower_mark_eV": -3.3, "upper_mark_eV": -0.4}, "Te 5s": {"electrons_per_atom": 0.7, "centre_eV": -9.59, "lower_mark_eV": -12.3, "upper_mark_eV": -6.0}, "Te 5p": {"electrons_per_atom": 1.2, "centre_eV": -5.53, "lower_mark_eV": -8.3, "upper_mark_eV": -3.2}, "O 2p": {"electrons_per_atom": 5.0, "centre_eV": -2.18, "lower_mark_eV": -5.9, "upper_mark_eV": -0.5}}, "shares_within_0.3_eV_of_the_valence_band_top_percent": {"O 2p": 94, "Ce 4f": 2, "Ce 5d": 1, "the rest": 3}, "shares_within_0.3_eV_of_the_conduction_band_bottom_percent": {"Ce 4f": 94, "O 2p": 3, "Te 5s": 2, "the rest": 1}, "shares_of_the_highest_filled_state_percent": {"O 2p": 95, "Ce 4f": 2, "the rest": 3}, "shares_of_the_lowest_empty_state_percent": {"Ce 4f": 68, "Te 5s": 13, "O 2p": 13, "the rest": 6}}, "structure": {"cell": {"a": 7.256, "c": 19.192}, "sites": [["K", "6c", 0, 0, 0.3964], ["Ce", "3a", 0, 0, 0], ["Te", "9d", 0.5, 0, 0.5], ["O", "18h", 0.1329, 0.8671, 0.1834], ["O", "18h", 0.1395, 0.8605, 0.9294]], "relaxed_in": "r²SCAN", "starting_structure": "a calculated one from the Alexandria database"}, "ground_state": {"method": "r²SCAN", "program": "our DFT code", "energy_above_hull_meV_per_atom": 41, "magnetic_order": "none"}, "notes_on_the_results": {"notes": ["The highest energy at which K 3p holds most of the states is −11.99 eV, and the next band begins 0.95 eV above that.", "The remaining notes are on the crystal's structure and ground state.", "The crystal lies 41 meV per atom above another structure of this formula, one built by analogy with a form of K₂ThTe₃O₁₂, in space group Pnma."]}, "run_times": {"this_property": ["Our DFT code, r²SCAN single point with density of states (18 atoms, 5×5×5 k-mesh, 10×10×10 k-mesh for the density of states): 40 s on 16 vCPUs (Intel Xeon)."]}}